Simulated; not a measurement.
{"formula": "Ba6SbB3S12", "space_group": "P2_1/c", "property": "relaxed structure and ground state", "method": {"name": "LDA", "program": "dft", "in_general": "The crystal is relaxed with density functional theory in a plane-wave PAW code, using LDA, the local density approximation, with spin. DFT starts from a learned potential's guess (PET-MAD or PET-OMat) where that lies near the starting structure, and from the starting structure too where the guess goes far. A few collinear magnetic orders are tried wherever a moment survives, and the relaxation keeps the starting symmetry unless such an order lowers it. All this is at 0 K, for perfectly ordered crystals, without zero-point energy, spin–orbit coupling, a Hubbard U or long-range dispersion forces.", "caveats": ["Its PAW files were made for PBE, and in tests two programs' LDA formation energies typically differed by 0.01 eV per atom, and by 0.02 in oxides."]}, "structure": {"cell": {"a": 12.616, "b": 20.666, "c": 8.158, "beta": 101.36}, "sites": [["Ba", "4e", 0.0124, 0.1592, 0.3721], ["Ba", "4e", 0.1089, 0.6318, 0.6602], ["Ba", "4e", 0.265, 0.0825, 0.0631], ["Ba", "4e", 0.271, 0.014, 0.5521], ["Ba", "4e", 0.3674, 0.6377, 0.4079], ["Ba", "4e", 0.4824, 0.6674, 0.9741], ["Sb", "4e", 0.2623, 0.2525, 0.237], ["B", "4e", 0.058, 0.006, 0.7706], ["B", "4e", 0.2329, 0.7192, 0.032], ["B", "4e", 0.4703, 0.533, 0.7343], ["S", "4e", 0.0795, 0.0198, 0.24], ["S", "4e", 0.0951, 0.0866, 0.7127], ["S", "4e", 0.1135, 0.2045, 0.0328], ["S", "4e", 0.1243, 0.7406, 0.397], ["S", "4e", 0.1683, 0.5482, 0.3506], ["S", "4e", 0.2302, 0.6322, 0.0357], ["S", "4e", 0.2646, 0.1556, 0.4247], ["S", "4e", 0.3334, 0.558, 0.7331], ["S", "4e", 0.3414, 0.7388, 0.6674], ["S", "4e", 0.4126, 0.2056, 0.1249], ["S", "4e", 0.4343, 0.4084, 0.3152], ["S", "4e", 0.4954, 0.5494, 0.2058]], "relaxed_in": "LDA", "starting_structure": "a measured one from the Crystallography Open Database", "before_relaxation": {"space_group": "P2_1/c", "cell": {"a": 12.925, "b": 21.139, "c": 8.419, "beta": 101.74}, "sites": [["Ba", "4e", 0.0126, 0.159, 0.3737], ["Ba", "4e", 0.1091, 0.6313, 0.6559], ["Ba", "4e", 0.2638, 0.0829, 0.0563], ["Ba", "4e", 0.2687, 0.0124, 0.5466], ["Ba", "4e", 0.3694, 0.6373, 0.403], ["Ba", "4e", 0.4865, 0.667, 0.9672], ["Sb", "4e", 0.2602, 0.2471, 0.2368], ["B", "4e", 0.0562, 0.0051, 0.7679], ["B", "4e", 0.2359, 0.7206, 0.0245], ["B", "4e", 0.4715, 0.5309, 0.734], ["S", "4e", 0.0785, 0.0196, 0.2357], ["S", "4e", 0.0914, 0.0843, 0.7092], ["S", "4e", 0.1116, 0.2049, 0.0375], ["S", "4e", 0.1332, 0.7378, 0.3924], ["S", "4e", 0.1647, 0.5492, 0.3426], ["S", "4e", 0.2311, 0.6351, 0.0287], ["S", "4e", 0.2633, 0.1532, 0.4149], ["S", "4e", 0.3364, 0.5559, 0.7263], ["S", "4e", 0.3461, 0.7396, 0.6566], ["S", "4e", 0.4083, 0.2063, 0.1268], ["S", "4e", 0.4335, 0.4127, 0.3144], ["S", "4e", 0.4939, 0.5497, 0.2012]]}}, "values": {"volume_Å3_per_atom": 23.7, "density_g_per_cm3": 4.34, "formation_energy_eV_per_atom": -1.485, "band_gap_eV": 2.28, "least_direct_gap_eV": 2.31, "magnetic_order": "none"}, "measured": ["The calculation began from the structure of COD 4342932 (Li et al., Inorganic Chemistry, 2015, doi:10.1021/acs.inorgchem.5b00189)."], "notes_on_the_results": {"notes": ["Relaxed Ba₆SbB₃S₁₂: space group P2_1/c, 88 atoms in the primitive cell, 23.70 Å³ per atom, 4.34 g/cm³", "Neighbours: Ba1 has 9 S at 3.02 to 3.48 Å. Ba2 and Ba3 have 9 S at 3.10 to 3.66 Å [more S from 4.31 Å]. Ba4 has 8 S at 3.06 to 3.24 Å [1 more S at 4.01 Å]. Ba5 has 9 S (8 at 3.04 to 3.22 and 1 at 3.72 Å). Ba6 has 9 S at 3.07 to 3.40 Å. Sb has 4 S (2 at 2.46, 1 at 2.52 and 1 at 3.18 Å) [SbS₃ trigonal pyramid; 2 more S at 3.45 to 3.46 Å]. B1, B2 and B3 have 3 S at 1.79 to 1.82 Å. S1, S2, S11 and S12 have 1 B at 1.80 to 1.82 Å and 4 Ba at 3.07 to 3.30 Å. S3 and S10 have 1 Sb at 2.46 Å and 4 Ba at 3.12 to 3.40 Å. S4, S5, S6 and S8 have 1 B at 1.79 to 1.81 Å and 5 Ba at 3.02 to 3.72 Å. S7 has 2 Sb at 2.52 and 3.18 Å and 4 Ba at 3.10 to 3.32 Å. S9 has 1 B at 1.80 Å and 5 Ba (4 at 3.04 to 3.24 and 1 at 3.66 Å). The shortest Ba–B distance is 3.38 Å and Ba–Sb 3.79 Å.", "Formation energy: −1.485 eV per atom, from bcc Ba (space group Im-3m), rhombohedral Sb (space group R-3m), α-rhombohedral B (space group R-3m) and orthorhombic S₈ (space group Fddd).", "Magnetism: no moments survive from a start with parallel spins.", "Band gap (LDA): 2.28 eV, indirect, from a point near k = (0.24, 0.08, −0.46) to the zone-boundary point k = (0.5, 0, 0). The least direct gap is 2.31 eV, at a point near k = (0.13, 0.01, −0.18). Here k is in the reciprocal axes of the conventional cell."]}, "run_times": {"this_calculation": ["The learned potential PET-MAD, first guess at the structure, which DFT may not use (88 atoms): 20 s on 4 vCPUs (AMD EPYC).", "LDA single point, 2 runs (88 atoms): 29 s (24 k-points) and 47 s (6 k-points, spin-polarised) on 16 vCPUs (AMD EPYC).", "LDA relaxation (88 atoms, 6 k-points, 8 steps): 57 s on 16 vCPUs (Intel Xeon).", "LDA single point with band energies, 3 runs (88 atoms, 6 k-points): from 80 s (bands at 34 k-points) to 98 s (bands at 50 k-points) on 16 vCPUs, summing to 4.6 min.", "Together these used 1.8 vCPU-hours."]}}